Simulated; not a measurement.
{"formula": "Ru2ZnGe", "space_group": "Fm-3m", "property": "band gap", "method": {"name": "HSE06, without phonons or spin–orbit coupling", "program": "dft", "known_error": "In our tests HSE06 closed several narrow gaps, of up to 0.3 eV, and an optical one of 0.75 eV. A zero can also be false where the real crystal has a lower symmetry."}, "caution": "The crystal's structure or ground state is in some doubt; see the notes after the results.", "values": {"band_gap_eV": 0.0}, "structure": {"cell": {"a": 5.976}, "sites": [["Ru", "8c", 0.25, 0.25, 0.25], ["Zn", "4a", 0, 0, 0], ["Ge", "4b", 0.5, 0.5, 0.5]], "relaxed_in": "r²SCAN", "starting_structure": "a calculated one from the Alexandria database"}, "ground_state": {"method": "r²SCAN", "program": "dft", "energy_above_hull_meV_per_atom": 45, "band_gap_eV": 0.0, "magnetic_order": "ferromagnetic", "kind_of_order_is_decided_in_this_method": false}, "notes_on_the_results": {"notes": ["Neither spin has a gap at the Fermi level in HSE06.", "The remaining notes are on the crystal's structure and ground state.", "The magnetic order is undecided, since the lowest states are too close to rank with confidence. DFT often gives a metal weak moments that the real one lacks, so this one's may not be real."]}, "run_times": {"this_property": ["HSE06 single point with band energies (4 atoms, 7×7×7 k-mesh, bands at 4 k-points, spin-polarised): 19 s on 16 vCPUs (AMD EPYC)."]}}